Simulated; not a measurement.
{"formula": "TiNbAuAl", "space_group": "Pmmm", "property": "orbital make-up of the electronic states", "method": {"name": "r²SCAN, with Löwdin's projections of the states", "program": "our DFT code", "known_error": "In our tests on 61 crystals, our DFT code and VASP agreed within 0.05 eV on a centre and 1 point on a share nine times in ten, but another choice of orbitals often changes a share by 10 to 60% of itself, and typically moves a centre by 0.1 eV, or by 0.3 for an early metal's d and 0.7 for a metal's p."}, "notes": ["Our DFT code projects the states on free atoms' orbitals, made orthogonal by Löwdin's method, and our own script averages over energy, so counts and shares are approximate.", "A shell's centre is the mean energy of the middle 80% of its filled states, over all its element's atoms, and its marks are the means around their 10% and 90% points. Its count includes its share of the bonds, so a formally empty shell has one too.", "Energies are from the Fermi level, and states are counted down to −12 eV, or −17 for Ti 3d, Nb 4d and Al 3p. A shell may have gaps between its marks, so its centre is a mean and needn't be a level. Weight in a distant band can pull a mark far out, and the centre too.", "Densities of states are of both spins, and are converged to about 5%, except beside narrow peaks and in dips. Those at the Fermi level are averaged over about 0.1 eV, so beside a steep edge they take in its tail.", "The rest of the states lies in shells that aren't named, such as most elements' outer s, or in no orbital, as between the atoms. Most metals' empty p shells aren't projected on, so their neighbours' counts and shares take in part of that weight.", "These states are calculated without spin–orbit coupling, which would split Au 5d."], "caution": "The crystal's structure or ground state is in some doubt; see the notes after the results.", "values": {"filled_shells": {"Ti 3d": {"electrons_per_atom": 2.8, "centre_eV": -1.62, "lower_mark_eV": -5.0, "upper_mark_eV": -0.3}, "Nb 4d": {"electrons_per_atom": 4.6, "centre_eV": -1.84, "lower_mark_eV": -5.4, "upper_mark_eV": -0.4}, "Au 5d": {"electrons_per_atom": 9.5, "centre_eV": -5.5, "lower_mark_eV": -6.2, "upper_mark_eV": -3.8}, "Al 3p": {"electrons_per_atom": 2.4, "centre_eV": -3.13, "lower_mark_eV": -6.5, "upper_mark_eV": -0.7}}, "states_at_the_fermi_level_per_eV_per_atom": 0.68, "mean_states_per_eV_per_atom_in_ranges_from_the_fermi_level": {"−1.5 to 0 eV": 0.88, "−0.3 to 0 eV": 0.75, "0 to 0.3 eV": 0.63, "0 to 1.5 eV": 0.59}, "shares_at_the_fermi_level_percent": {"Nb 4d": 39, "Ti 3d": 34, "Al 3p": 12, "Au 5d": 6, "the rest": 9}, "states_at_the_fermi_level_per_eV_per_atom_of_its_element": {"Ti 3d": 0.92, "Nb 4d": 1.07, "Au 5d": 0.17, "Al 3p": 0.32}}, "structure": {"cell": {"a": 3.796, "b": 4.113, "c": 4.24}, "sites": [["Ti", "1a", 0, 0, 0], ["Nb", "1f", 0.5, 0.5, 0], ["Au", "1d", 0.5, 0, 0.5], ["Al", "1g", 0, 0.5, 0.5]], "relaxed_in": "r²SCAN", "starting_structure": "a calculated one from the Alexandria database"}, "ground_state": {"method": "r²SCAN", "program": "our DFT code", "energy_above_hull_meV_per_atom": 48, "magnetic_order": "antiferromagnetic"}, "notes_on_the_results": {"notes": ["Within 1.5 eV of the Fermi level the density of states, per eV and atom and averaged over about 0.1 eV, is highest (1.09) at −0.75 eV. It stays above half of that from −2.38 to +0.53 eV, which reaches beyond those 1.5 eV. Within 1.5 eV of the Fermi level it is lowest (0.46) at +0.75 eV.", "The remaining notes are on the crystal's structure and ground state.", "DFT often gives a metal weak moments that the real one lacks, so this one's may not be real."]}, "run_times": {"this_property": ["Our DFT code, r²SCAN single point with density of states (8 atoms, 405 k-points, 2,304-point k-mesh for the density of states, spin-polarised): 27 s on 16 vCPUs (AMD EPYC)."]}}